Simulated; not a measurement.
{"formula": "BaSrZnP2", "space_group": "Cmc2_1", "property": "Seebeck coefficient against doping and temperature", "of": {"carriers": "electrons"}, "method": {"name": "Boltzmann equation at a constant relaxation time, on r²SCAN's bands with spin–orbit coupling and without rVV10", "program": "The DFT code and BoltzTraP2 26.3.1", "known_error": "In our tests on 18 doped crystals with gaps under 1 eV in r²SCAN, it missed 76 measured coefficients by 24 μV/K in the median, and nine in ten by under 100. Our checks add no k-points between the lines that a note describes, so a value can occasionally be off by several times what they show, above all where many bands cross near an edge, as in a supercell."}, "notes": ["Each mass is that of one parabolic band with as many electrons and the same conductivity or Seebeck coefficient. Those are of the electrons alone, and count the undoped crystal's own among them.", "The values without an axis are for grains of all orientations side by side.", "While one sign of carrier conducts, the coefficient depends on how the relaxation time changes with energy, and not on its length. The second set of values has scattering in proportion to the density of states, which in doped crystals missed measurements by more, nearly always falling short, and sometimes had the wrong sign.", "The highest power factor is sought among the dopings of 10¹⁷ to 10²¹ per cm³ that give the coefficient the carriers' own sign, and leave the Fermi level within 0.5 eV of the gap.", "Doping only moves the Fermi level in the static crystal's bands, which is crude at 10²¹ per cm³. Phonon drag and polarons are left out, and whether the crystal can be so doped or so heated isn't calculated."], "caution": "Some of these results are doubtful; see the notes after them.", "structure": {"cell": {"a": 4.283, "b": 16.691, "c": 7.419}, "sites": [["Ba", "4a", 0, 0.2057, 0], ["Sr", "4a", 0, 0.0317, 0.3166], ["Zn", "4a", 0, 0.4109, 0.167], ["P", "4a", 0, 0.1582, 0.594], ["P", "4a", 0, 0.4436, 0.5218]], "relaxed_in": "r²SCAN+rVV10", "starting_structure": "a calculated one, made by putting other elements into a structure from the Materials Project or the Crystallography Open Database and relaxing it with the learned potential PET-OMat"}, "values": {"net_doping_per_cm3": [1e+18, 1e+19, 1e+20, 1e+21], "seebeck_coefficient_microvolt_per_K": {"300 K": [-403, -213, -73, null], "600 K": [-500, -305, -134, -47], "900 K": [-530, -364, -183, -71]}, "seebeck_coefficient_with_scattering_by_density_of_states_microvolt_per_K": {"300 K": [-353, -166, -34, null], "600 K": [-440, -245, -79, -2], "900 K": [-476, -296, -117, -4]}, "seebeck_coefficient_by_axis_microvolt_per_K": {"a": {"300 K": [-404, -214, -74, null], "600 K": [-501, -306, -136, -44], "900 K": [-538, -366, -184, -66]}, "b": {"300 K": [-396, -206, -55, null], "600 K": [-478, -282, -104, null], "900 K": [-476, -338, -160, null]}, "c": {"300 K": [-404, -214, -79, null], "600 K": [-506, -311, -141, -34], "900 K": [-521, -368, -185, -65]}}, "conductivity_over_relaxation_time_1e18_per_ohm_m_s": {"300 K": [0.076, 0.75, 6.8, null], "600 K": [0.07, 0.7, 6.4, 43], "900 K": [0.068, 0.64, 6.0, 41]}, "conductivity_over_relaxation_time_by_axis_1e18_per_ohm_m_s": {"a": {"300 K": [0.16, 1.6, 15, null], "600 K": [0.15, 1.5, 14, 97], "900 K": [0.15, 1.4, 13, 92]}, "b": {"300 K": [0.025, 0.25, 1.9, null], "600 K": [0.021, 0.2, 1.6, null], "900 K": [0.018, 0.17, 1.4, null]}, "c": {"300 K": [0.039, 0.39, 3.6, null], "600 K": [0.037, 0.37, 3.5, 22], "900 K": [0.037, 0.35, 3.3, 21]}}, "undoped_seebeck_coefficient_microvolt_per_K": {"600 K": -204, "900 K": -172}, "undoped_seebeck_coefficient_with_scattering_by_density_of_states_microvolt_per_K": {"600 K": -370, "900 K": -336}, "undoped_seebeck_coefficient_by_axis_microvolt_per_K": {"a": {"600 K": -300, "900 K": -268}, "b": {"600 K": 142, "900 K": 101}, "c": {"600 K": -110, "900 K": -26}}, "undoped_conductivity_over_relaxation_time_1e18_per_ohm_m_s": {"600 K": 0.0005, "900 K": 0.019}, "undoped_conductivity_over_relaxation_time_by_axis_1e18_per_ohm_m_s": {"a": {"600 K": 0.001, "900 K": 0.039}, "b": {"600 K": 0.00021, "900 K": 0.0071}, "c": {"600 K": 0.00028, "900 K": 0.012}}, "undoped_carriers_of_each_sign_per_cm3": {"600 K": 4300000000000000.0, "900 K": 1.9e+17}, "fermi_level_above_the_conduction_band_bottom_eV": {"300 K": [-0.05, 0.01, 0.14, null], "600 K": [-0.17, -0.04, 0.12, 0.49], "900 K": [-0.31, -0.13, 0.09, 0.47]}, "conductivity_mass_in_electron_masses": {"300 K": [0.37, 0.38, 0.41, null], "600 K": [0.4, 0.4, 0.44, 0.66], "900 K": [0.44, 0.44, 0.47, 0.69]}, "seebeck_mass_in_electron_masses": {"300 K": [0.49, 0.5, 0.54, null], "600 K": [0.53, 0.53, 0.56, 0.78], "900 K": [0.56, 0.56, 0.59, 0.81]}, "highest_power_factor_over_relaxation_time_1e10_W_per_m_K2_s": {"300 K": 4.0, "600 K": 12, "900 K": 21}, "doping_at_that_power_factor_per_cm3": {"300 K": 3e+19, "600 K": 1e+20, "900 K": 2e+20}, "seebeck_coefficient_at_that_power_factor_microvolt_per_K": {"300 K": -132, "600 K": -127, "900 K": -127}, "gap_of_these_bands_eV": 0.92}, "ground_state": {"method": "r²SCAN+rVV10", "program": "dft", "energy_above_hull_meV_per_atom": 0, "magnetic_order": "none"}, "notes_on_the_results": {"notes": ["The undoped crystal's own electrons and holes change the coefficient by 10 μV/K or more up to 10¹⁸ per cm³ at 900 K, and the second set's often at heavier doping and lower temperature too. Those values hang on the gap, and on giving electrons and holes the same relaxation time. r²SCAN usually makes a gap too narrow. HSE06 gives these bands a gap of 1.28 eV.", "The bands have a gap of 0.92 eV, against a gap of 0.93 eV without spin–orbit coupling.", "Within 0.3 eV of their bottom, the conduction bands have minima at the zone-boundary point k = (0, 1, 0) (one valley). Here k is in the reciprocal axes of the conventional cell. Valleys with a barrier of under 15 meV between them count as one. Where two bands cross, the interpolation can make the crossing look like a valley.", "The sums count the calculated bands' states within 1.2 eV of the band edges, with BoltzTraP2's limit on the Fermi function's argument (fd._FD_XMAX) set to 60. For the second set, our script finds the mean squared velocity at each energy in bins of 0.005 meV, on up to eight randomly shifted k-meshes.", "BoltzTraP2 interpolated the bands from 261 k-points that symmetry leaves distinct, and misses further points near the edges by about 1 meV. The crystal's lattice planes lie up to 8.3 Å apart, so each k-point near a band edge was put on a line of 16 across the zone, at right angles to those planes. As a check, the sums were repeated with lines of half as many, and with a Fourier series that is smoother from one line to the next, each time with other random shifts. That changes the given tables of Seebeck coefficients and conductivities by 2% or less, with a coefficient's size taken as at least 86 μV/K and at most 500. Any that it changes by over 5%, or doesn't give, is null, as is an axis's coefficient wherever its conductivity is. So is any mass or power factor that rests on one, or itself changes by over 10%, or whose best doping isn't settled.", "The undoped values hang on the gap, and the coefficient above all on the assumption that electrons and holes have the same relaxation time. At 600 K they hold only for a perfect crystal, since a real one's defects can outnumber so few carriers. At 300 K so few carriers cross the gap that they aren't given.", "A Seebeck coefficient is also null where the Fermi level would lie over 0.5 eV beyond the gap, which wasn't calculated.", "The remaining notes are on the crystal's structure and ground state.", "At its size, the gap in r²SCAN+rVV10 is typically 20 to 40% too narrow, by our tests, and can be under half the real one."]}, "run_times": {"this_property": ["r²SCAN single point, 2 runs (10 atoms): 12 s (40 k-points) and 19 s (160 k-points) on 4 vCPUs (AMD EPYC).", "r²SCAN single point with band energies (10 atoms, 120 k-points, bands at 98 k-points): 13 s on 16 vCPUs (AMD EPYC).", "r²SCAN single point with band energies (10 atoms, 120 k-points, bands at 8 k-points): 18 s on 4 vCPUs (AMD EPYC).", "r²SCAN+SOC single point with band energies, 3 runs (10 atoms, 80 k-points): from 30 s (bands at 37 k-points) to 38 s (bands at 68 k-points) on 16 vCPUs (Intel Xeon), summing to 1.7 min.", "r²SCAN+SOC single point with band energies (10 atoms, 80 k-points, bands at 133 k-points): 5.7 min on 4 vCPUs (Intel Xeon).", "BoltzTraP2, band interpolation and Boltzmann transport, 3 runs (10 atoms, 18 bands): from 16 s to 19 s (both of those: 261 irreducible k-points) on 4 vCPUs (AMD EPYC), summing to 52 s.", "BoltzTraP2, band interpolation and search for valleys (10 atoms, 18 bands, 134 irreducible k-points): 4 s on 4 vCPUs (AMD EPYC).", "Together these used 60 vCPU-minutes."]}}